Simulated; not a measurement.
{"formula": "CsCdCl3", "space_group": "Pm-3m", "property": "dielectric response", "method": {"name": "r²SCAN perturbation theory for the field, and r²SCAN+rVV10 finite displacements for the vibrations, at 0 K", "program": "dft", "known_error": "In our tests against measurements, in r²SCAN, electronic permittivities of main-group and closed-shell compounds were typically 4% too high (65 crystals), and static ones under 20 were 4% off (85, mostly measured at room temperature)."}, "notes": ["The indices and the reflectance, at normal incidence, hold well below the gap and above the vibrations, and the polarisability is by Clausius and Mossotti's relation.", "Tensors have x along a and y in the plane of a and b, and a Born tensor is that of the atom at its site's listed position, with a row for each direction of the field.", "The listed frequencies are harmonic, at Γ and transverse, with each degenerate set given once. Stability away from Γ wasn't calculated.", "The remaining notes are on the crystal's structure and ground state.", "The gap of a halide in r²SCAN+rVV10 is typically 25 to 35% too narrow, by our tests."], "structure": {"cell": {"a": 5.218}, "sites": [["Cs", "1a", 0, 0, 0], ["Cd", "1b", 0.5, 0.5, 0.5], ["Cl", "3c", 0, 0.5, 0.5]], "relaxed_in": "r²SCAN+rVV10", "starting_structure": "a calculated one from the Materials Project"}, "values": {"static_permittivity": 9.27, "electronic_permittivity": 3.21, "ionic_permittivity": 6.07, "refractive_index": 1.79, "principal_refractive_indices": [1.791, 1.791, 1.791], "birefringence": 0.0, "reflectance_below_the_gap": 0.08, "electronic_polarisability_Å3_per_formula_unit": 14.4, "static_permittivity_tensor": [[9.27, 0, 0], [0, 9.27, 0], [0, 0, 9.27]], "electronic_permittivity_tensor": [[3.21, 0, 0], [0, 3.21, 0], [0, 0, 3.21]], "born_charges_e": [{"site": "Cs", "mean": 1.32}, {"site": "Cd", "mean": 2.67}, {"site": "Cl", "mean": -1.33, "tensor": [[-2.16, 0, 0], [0, -0.92, 0], [0, 0, -0.92]]}], "infrared_active_frequencies_cm-1": [55, 90, 246], "permittivity_that_each_adds": [0.01, 5.3, 0.76], "other_optical_frequencies_cm-1": [88], "highest_polar_longitudinal_frequency_cm-1": 280}, "measured": ["Measured on CsCdCl3 (P63/mmc): refractive index 1.737 (at 589 nm, in the basal plane, grain immersion in white light).", "Measured on CsCdCl3 (P63/mmc): refractive index 1.75 (at 589 nm, along c, grain immersion in white light)."], "ground_state": {"method": "r²SCAN+rVV10", "program": "dft", "energy_above_hull_meV_per_atom": 0, "magnetic_order": "none"}, "notes_on_the_results": {"notes": ["Of the 6.07 that the ions add to the mean permittivity, 5.30 comes from the vibration at 90 cm⁻¹ (kinetic energy 75% Cl, 13% Cd and 12% Cs) and 0.76 from that at 246 cm⁻¹ (89% Cl and 11% Cd). The polar vibrations' mean frequency, weighted by what each adds and taken over inverse squares, is 95 cm⁻¹.", "The lowest optical vibration's kinetic energy is 50% Cs and 44% Cd, and the highest one's 89% Cl and 11% Cd.", "The structure's symmetry forbids piezoelectricity."]}, "run_times": {"this_property": ["r²SCAN+rVV10 finite-difference Γ-point phonons with their ground state (5 atoms, 54 k-points): 17 s on 4 vCPUs (AMD EPYC).", "r²SCAN DFPT permittivity and Born charges with their ground state (5 atoms, 54 k-points, further k-points of its own for the field's response): 15 s on 4 vCPUs (AMD EPYC).", "Together these used 2.1 vCPU-minutes."]}}